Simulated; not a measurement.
{"formula": "SrPd7Sn2P2", "space_group": "C2/m", "property": "Bader charges", "method": {"name": "r²SCAN, with Bader's analysis of the density", "program": "our DFT code", "known_error": "In our tests on over 100 crystals, our DFT code's and VASP's mean charges of an element differed by 0.01 e in the median, and by about 0.3 e at most, in perchlorates, where our DFT code's match a calculation with all the electrons."}, "notes": ["Sites are numbered by element in the order of the structure's list, and are given only where an element's atoms differ by 0.05 e or more.", "A Bader charge is not an oxidation state: in a salt it's usually smaller, and in an alloy it also counts how the atoms share the space.", "Our own script averages the atoms' charges, and gives any maximum of the density on a bond between two like atoms of a non-metal or metalloid to those atoms.", "Electrons between the atoms, as in an electride, count as an atom's unless the density has a maximum there.", "The values leave out spin–orbit coupling."], "caution": "The crystal's structure or ground state is in some doubt; see the notes after the results.", "structure": {"cell": {"a": 6.303, "b": 6.15, "c": 11.728, "beta": 92.61}, "sites": [["Sr", "2a", 0, 0, 0], ["Pd", "2b", 0, 0.5, 0], ["Pd", "4i", 0.3617, 0, 0.595], ["Pd", "8j", 0.1079, 0.2428, 0.7467], ["Sn", "4i", 0.1598, 0, 0.3951], ["P", "4i", 0.3689, 0, 0.8164]], "relaxed_in": "r²SCAN", "starting_structure": "a calculated one from the Alexandria database"}, "values": {"mean_charges_e": {"Sr": 1.46, "Pd": -0.33, "Sn": 0.66, "P": -0.25}, "charges_of_unlike_sites_e": {"Pd1": -0.61, "Pd2": -0.28, "Pd3": -0.28}, "mean_basin_volumes_Å3": {"Sr": 19.1, "Pd": 19.6, "Sn": 19.6, "P": 15.8}}, "ground_state": {"method": "r²SCAN", "program": "our DFT code", "energy_above_hull_meV_per_atom": 111, "magnetic_order": "none"}, "notes_on_the_results": {"notes": ["The remaining notes are on the crystal's structure and ground state.", "Started from a learned potential's guess instead, DFT relaxes the crystal into another form, with space group C2/m and 18.70 Å³ per atom, which is 5 meV per atom lower."]}, "run_times": {"this_property": ["Our DFT code, r²SCAN single point with Bader charges (12 atoms, 384 k-points): 21 s on 16 vCPUs (Intel Xeon)."]}}